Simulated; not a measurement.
{"material": "amorphous SiO₂/largely crystalline HfO₂ with an oxide layer of 75% Sn and 25% Tm", "family": "dipole layers between amorphous silica and largely crystalline hafnia", "design": {"dopant": "Sn", "codopant": "Tm", "share": 25}, "added_cations_1e14_per_cm2": {"Sn": 5.44, "Tm": 1.81}, "method": "Learned potentials made this structure. NEP89 quenched the two films, and PET-MAD relaxed them, and then, with every mass set to 25 u, melted the middle of the stack at 5000 K, held it at 3200 K for 4.5 ps, cooled it to 1400 K in 9 ps and then to 100 K, and relaxed it. r²SCAN in our DFT code at 500 eV (PAW, Γ point, dipole correction) then relaxed it for up to 12 steps, towards 0.12 eV/Å. Atoms tagged 0 stayed where the potentials put them, and those tagged 2 moved as one body. The undoped stacks' and crystalline oxides' values were calculated beforehand in our DFT code, with the same PAW files. A threshold shift is the vacuum step of a blank, which is the same stack with a layer of HfO₂, less this stack's. The learned potential is poor for open 4f shells, so it melted Lu in place of Tm, and only the DFT relaxation tells the two apart. There Tm is trivalent, with its 4f electrons held in the core, so their levels are left out of the gap.", "check_against_measurements": "This method missed its check: for six elements, differences between mean shifts were 0.32 V off, where 0.25 was allowed and predicting no change gives 0.44. That supports a large change's direction, and not its size. The other quantities are unchecked. No measured shift was compared for Sn. No measured shift was compared for Tm.", "limits": "There is no silicon channel, gate metal or fixed charge, and the layer was put at the interface by hand. The potentials have no explicit long-range electrostatics. PET-MAD's energies favour large dipoles more than r²SCAN's do, so it probably exaggerates differences between layers. The slab's free faces can set its gap. The melt's height is fixed by an assumed volume for each oxide, which the added thickness mostly repeats.", "note": "This is one small glass. Its step scatters from glass to glass by 0.6 to 1.2 V, depending on the layer, so only the mean of many is a prediction. A state's shares are as our DFT code divides it among the atoms, and another division would give other shares.", "caution": "Some of these results are doubtful; see the notes after them.", "zero_of_the_shifts": "The blank only adds HfO₂ to HfO₂, which should shift nothing, yet its vacuum step lies 0.26 ± 0.05 V from that of the stack with no layer, for an unknown cause. So the zero of these shifts is unsure by about that much, and those from the blank were mostly more negative than the measured ones. This layer's mean shift is negative from the blank and positive from the stack with no layer, so the calculation doesn't show which way it moves a threshold.", "threshold_shift_of_all_cells_V": {"mean": -0.07, "standard_error": 0.075, "cells": 117, "mean_from_the_stack_with_no_layer": 0.19}, "r2SCAN": {"vacuum_step_hafnia_less_silica_eV": -0.597, "slab_gap_eV": 2.43, "highest_filled_state_shares": {"O": 0.96, "Si": 0.0, "Hf": 0.04, "Sn": 0.0, "Tm": 0.0}, "lowest_empty_state_shares": {"O": 0.59, "Si": 0.02, "Hf": 0.05, "Sn": 0.33, "Tm": 0.01}, "threshold_shift_V": -0.923, "largest_force_left_eV_per_angstrom": 1.489, "dopants": {"Sn": {"effective_coordination_number": 4.51, "oxygen_bond_angstrom": 2.009, "share_of_its_oxygens_on_Si": 0.27, "share_of_its_oxygens_on_Hf": 0.62}, "Tm": {"effective_coordination_number": 5.61, "oxygen_bond_angstrom": 2.254, "share_of_its_oxygens_on_Si": 0.15, "share_of_its_oxygens_on_Hf": 0.62}}, "Si_O_Si_bridges": 45, "oxygens_on_one_Si": 6, "O_O_bonds": 0}, "structure_from_the_learned_potentials": {"cell_angstrom": [10.5, 10.5, 30.0], "elements": "O Si O Si O O O Si O O Si Si O O Si Si O Si O Si O O O O O O Si O O Si Si O Si O O O O O O O O O Si O Si Si Si Si O O O O O O O O Si Si O O O O Si Si O O Si O O O O Si O O Hf O Hf O O O O O O O Hf Hf O Hf O O O O O O O O O O O Hf O Hf O O O Hf Hf O Hf O Hf O O O O Hf O O O O O Hf Hf Hf O Hf O Hf O O O O O Hf Hf O Hf Hf Hf O Hf O Hf O O Sn O O Sn Sn Sn Tm O Sn O Tm O O O Sn O O O O O O O", "tags": "10011010111001110001011000111001110010000001100101111000100010110011111012112111111111122212211122222221211122212221212122211111222121122221112211111111111111111111111", "positions_angstrom": [[6.627, 1.655, 12.619], [8.084, 5.656, 6.902], [2.458, 1.23, 8.098], [0.384, 1.543, 12.252], [4.087, 6.104, 10.253], [4.621, 7.228, 5.807], [2.395, 4.589, 11.881], [8.967, 0.831, 7.486], [5.242, 9.029, 13.238], [6.154, 8.238, 10.938], [2.758, 3.024, 11.752], [7.81, 8.662, 7.104], [7.625, 8.585, 8.737], [8.531, 6.522, 11.124], [3.077, 6.034, 11.552], [6.675, 9.281, 9.839], [8.011, 5.58, 8.531], [2.859, 3.557, 6.069], [8.404, 7.239, 6.575], [7.952, 5.82, 12.481], [5.014, 1.647, 7.545], [10.346, 8.545, 13.65], [0.304, 3.951, 16.24], [6.356, 9.006, 6.472], [0.539, 3.223, 8.267], [4.599, 8.04, 8.271], [7.076, 1.441, 11.104], [9.604, 4.358, 10.24], [6.644, 6.696, 12.929], [5.016, 5.669, 6.221], [3.93, 6.607, 8.697], [7.393, 10.41, 10.766], [1.258, 7.376, 9.566], [4.262, 2.75, 12.291], [9.648, 1.973, 6.538], [4.716, 5.544, 7.799], [0.717, 0.84, 10.826], [10.43, 6.488, 9.255], [6.643, 5.344, 6.137], [5.637, 10.237, 9.06], [2.336, 6.854, 8.455], [2.965, 3.714, 7.681], [6.07, 1.26, 8.692], [10.136, 2.993, 12.411], [6.485, 8.309, 12.533], [10.417, 3.417, 6.748], [4.815, 8.59, 6.741], [9.443, 9.455, 12.683], [9.85, 0.458, 8.781], [9.716, 9.264, 11.092], [7.882, 9.036, 12.968], [1.878, 2.022, 12.704], [1.865, 7.049, 11.069], [3.967, 4.629, 5.474], [7.546, 1.38, 8.045], [0.984, 8.976, 9.346], [5.368, 2.32, 13.375], [3.644, 0.997, 6.956], [3.87, 9.921, 6.526], [9.304, 4.615, 6.517], [6.331, 9.384, 16.14], [1.226, 3.705, 5.766], [9.083, 5.796, 9.744], [8.987, 3.466, 11.396], [8.76, 9.914, 6.699], [3.258, 1.998, 5.71], [0.042, 10.132, 9.977], [5.822, 3.719, 14.189], [5.992, 2.082, 10.075], [6.282, 7.281, 18.594], [7.707, 4.26, 12.04], [2.073, 2.758, 8.633], [8.466, 4.968, 17.211], [3.139, 9.186, 22.704], [9.91, 1.95, 16.436], [1.97, 5.564, 17.676], [1.387, 8.072, 22.989], [10.299, 7.048, 18.918], [1.382, 2.761, 20.888], [3.232, 3.269, 18.704], [0.928, 0.408, 19.087], [1.536, 1.784, 16.766], [3.411, 0.482, 19.672], [2.98, 9.689, 15.909], [10.393, 5.798, 17.225], [3.055, 4.278, 20.467], [1.503, 5.486, 20.736], [10.137, 0.158, 24.092], [8.386, 4.256, 24.518], [4.885, 4.256, 24.526], [10.15, 4.446, 19.015], [8.389, 1.45, 24.467], [1.389, 9.51, 24.516], [0.937, 9.081, 17.373], [7.926, 5.302, 20.173], [8.586, 2.731, 20.729], [10.136, 9.186, 22.703], [8.386, 9.508, 24.518], [4.886, 6.699, 24.469], [3.138, 5.406, 24.094], [10.134, 1.409, 22.508], [3.139, 0.155, 24.095], [1.384, 6.7, 24.461], [8.126, 7.922, 20.855], [1.383, 1.452, 24.465], [2.538, 0.197, 17.707], [10.138, 5.811, 20.471], [3.889, 4.133, 15.847], [6.637, 0.156, 24.094], [3.139, 3.936, 22.703], [8.385, 2.82, 22.992], [6.179, 0.377, 19.658], [6.633, 3.937, 22.705], [3.139, 1.409, 22.512], [4.887, 9.507, 24.522], [10.296, 1.7, 20.294], [6.632, 6.66, 22.512], [6.348, 2.998, 18.242], [6.634, 9.188, 22.702], [4.61, 5.478, 20.219], [10.136, 6.658, 22.508], [8.386, 8.071, 22.992], [6.635, 5.405, 24.096], [6.253, 6.476, 20.395], [5.013, 8.221, 20.886], [10.473, 9.111, 19.222], [0.931, 6.981, 15.818], [4.911, 1.833, 19.295], [1.39, 4.258, 24.518], [3.138, 6.659, 22.511], [4.89, 1.45, 24.471], [4.241, 7.379, 15.49], [8.388, 6.697, 24.462], [3.298, 9.153, 20.39], [8.165, 3.689, 18.966], [10.138, 3.934, 22.703], [4.887, 8.069, 22.993], [1.388, 2.82, 22.991], [10.138, 5.406, 24.091], [4.302, 1.27, 17.321], [7.25, 7.935, 17.065], [4.654, 2.909, 20.906], [4.886, 2.819, 22.995], [6.635, 1.411, 22.511], [9.903, 0.51, 13.032], [4.74, 5.653, 14.601], [3.246, 8.743, 18.494], [3.897, 6.316, 12.925], [7.946, 4.66, 15.298], [10.389, 8.712, 15.617], [2.254, 3.696, 16.997], [5.536, 2.595, 16.254], [9.017, 7.367, 16.306], [7.492, 9.613, 20.09], [8.483, 2.1, 10.758], [2.682, 7.479, 16.906], [9.355, 2.042, 18.309], [9.317, 10.38, 20.393], [8.061, 2.716, 15.66], [4.725, 9.529, 15.051], [1.368, 8.568, 20.716], [4.981, 1.257, 14.568], [8.857, 5.621, 13.827], [2.54, 2.782, 10.168], [9.776, 0.106, 15.845], [8.408, 9.075, 18.323], [6.435, 5.895, 15.684]]}, "structure_after_r2SCAN": {"cell_angstrom": [10.5, 10.5, 30.0], "elements": "O Si O Si O O O Si O O Si Si O O Si Si O Si O Si O O O O O O Si O O Si Si O Si O O O O O O O O O Si O Si Si Si Si O O O O O O O O Si Si O O O O Si Si O O Si O O O O Si O O Hf O Hf O O O O O O O Hf Hf O Hf O O O O O O O O O O O Hf O Hf O O O Hf Hf O Hf O Hf O O O O Hf O O O O O Hf Hf Hf O Hf O Hf O O O O O Hf Hf O Hf Hf Hf O Hf O Hf O O Sn O O Sn Sn Sn Tm O Sn O Tm O O O Sn O O O O O O O", "tags": "10011010111001110001011000111001110010000001100101111000100010110011111012112111111111122212211122222221211122212221212122211111222121122221112211111111111111111111111", "positions_angstrom": [[6.629, 1.746, 12.622], [8.084, 5.656, 6.902], [2.458, 1.23, 8.098], [0.354, 1.629, 12.24], [4.101, 6.129, 10.252], [4.621, 7.228, 5.807], [2.581, 4.605, 11.988], [8.967, 0.831, 7.486], [5.351, 9.319, 13.21], [6.19, 8.304, 10.968], [2.754, 3.017, 11.75], [7.81, 8.662, 7.104], [7.625, 8.585, 8.737], [8.44, 6.624, 11.071], [3.106, 6.094, 11.564], [6.705, 9.322, 9.848], [8.011, 5.58, 8.531], [2.859, 3.557, 6.069], [8.404, 7.239, 6.575], [7.974, 6.013, 12.508], [5.014, 1.647, 7.545], [10.504, 8.866, 13.752], [0.399, 4.593, 16.339], [6.356, 9.006, 6.472], [0.539, 3.223, 8.267], [4.599, 8.04, 8.271], [7.076, 1.501, 11.114], [9.57, 4.439, 10.304], [6.611, 6.828, 13.004], [5.016, 5.669, 6.221], [3.93, 6.607, 8.697], [7.44, 10.473, 10.746], [1.254, 7.374, 9.561], [4.232, 2.473, 12.097], [9.648, 1.973, 6.538], [4.716, 5.544, 7.799], [0.704, 0.895, 10.824], [10.43, 6.488, 9.255], [6.643, 5.344, 6.137], [5.637, 10.237, 9.06], [2.336, 6.854, 8.455], [2.965, 3.714, 7.681], [6.07, 1.26, 8.692], [10.179, 3.11, 12.441], [6.518, 8.456, 12.557], [10.417, 3.417, 6.748], [4.815, 8.59, 6.741], [9.499, 9.56, 12.71], [9.85, 0.458, 8.781], [9.774, 9.29, 11.129], [7.976, 9.041, 12.988], [1.848, 2.057, 12.723], [1.841, 7.021, 11.057], [3.967, 4.629, 5.474], [7.546, 1.38, 8.045], [0.984, 8.976, 9.346], [5.313, 2.433, 13.292], [3.644, 0.997, 6.956], [3.87, 9.921, 6.526], [9.304, 4.615, 6.517], [6.515, 9.87, 16.133], [1.226, 3.705, 5.766], [9.058, 5.85, 9.749], [8.98, 3.58, 11.496], [8.76, 9.914, 6.699], [3.258, 1.998, 5.71], [0.066, 10.154, 9.986], [5.504, 3.907, 13.914], [6.003, 2.108, 10.052], [6.509, 7.954, 18.62], [7.793, 4.412, 12.248], [2.073, 2.758, 8.633], [8.65, 5.719, 17.38], [3.298, 9.945, 22.764], [10.08, 2.522, 16.502], [2.157, 6.138, 17.822], [1.546, 8.831, 23.05], [10.44, 7.729, 19.055], [1.557, 3.503, 20.949], [3.382, 3.935, 18.777], [1.17, 1.096, 19.178], [1.688, 2.395, 16.811], [3.671, 1.144, 19.676], [3.252, 10.131, 16.031], [10.622, 6.468, 17.423], [3.234, 5.002, 20.519], [1.672, 6.206, 20.838], [10.296, 0.918, 24.152], [8.545, 5.015, 24.578], [5.044, 5.015, 24.586], [10.321, 5.087, 19.155], [8.548, 2.209, 24.527], [1.548, 10.269, 24.576], [1.099, 9.749, 17.455], [8.056, 5.998, 20.237], [8.755, 3.441, 20.798], [10.295, 9.945, 22.763], [8.545, 10.267, 24.578], [5.046, 7.458, 24.529], [3.297, 6.165, 24.154], [10.293, 2.168, 22.568], [3.298, 0.914, 24.155], [1.543, 7.459, 24.521], [8.254, 8.692, 20.909], [1.542, 2.211, 24.525], [2.778, 0.819, 17.748], [10.308, 6.463, 20.615], [3.924, 4.649, 15.845], [6.796, 0.916, 24.155], [3.298, 4.695, 22.764], [8.544, 3.58, 23.052], [6.444, 1.201, 19.678], [6.792, 4.696, 22.765], [3.298, 2.168, 22.572], [5.046, 10.266, 24.582], [10.49, 2.443, 20.332], [6.791, 7.419, 22.573], [6.524, 3.698, 18.211], [6.794, 9.947, 22.762], [4.769, 6.234, 20.25], [10.296, 7.417, 22.568], [8.545, 8.831, 23.052], [6.794, 6.164, 24.156], [6.42, 7.222, 20.455], [5.194, 8.974, 20.936], [10.696, 9.822, 19.327], [1.184, 7.593, 15.99], [5.079, 2.593, 19.286], [1.549, 5.017, 24.578], [3.297, 7.418, 22.571], [5.049, 2.209, 24.531], [4.482, 7.739, 15.42], [8.547, 7.456, 24.522], [3.466, 9.867, 20.471], [8.288, 4.371, 19.057], [10.297, 4.693, 22.763], [5.046, 8.828, 23.053], [1.548, 3.579, 23.051], [10.297, 6.165, 24.151], [4.439, 2.001, 17.334], [7.593, 8.735, 17.27], [4.828, 3.644, 20.935], [5.045, 3.578, 23.055], [6.794, 2.17, 22.571], [9.786, 0.659, 12.967], [4.868, 5.957, 14.496], [3.37, 9.368, 18.598], [3.868, 6.58, 12.9], [8.433, 5.316, 15.479], [10.639, 9.302, 15.684], [2.396, 4.289, 17.065], [5.734, 3.252, 16.142], [9.213, 7.969, 16.354], [7.692, 10.432, 20.229], [8.458, 2.236, 10.828], [3.003, 8.031, 16.984], [9.515, 2.718, 18.365], [9.541, 11.115, 20.492], [8.336, 3.348, 15.659], [4.923, 9.921, 15.021], [1.535, 9.278, 20.816], [5.072, 1.499, 14.63], [9.016, 6.111, 13.77], [2.444, 2.858, 10.174], [9.977, 0.691, 15.826], [8.633, 9.905, 18.432], [6.428, 5.652, 15.696]]}, "notes_on_the_results": {"known_limit": "Where our DFT code holds a lanthanide's 4f shell in the core, it uses pslibrary's PAW files with an added f projector. That projector was set by agreement with VASP, so a repeat in VASP isn't wholly independent. "}, "run_times": ["melt and quench of 2 cells with the learned potential PET-MAD, 64 runs (167 atoms): 2,134 to 5,450 s each on 4 vCPUs (AMD EPYC, Intel Xeon).", "r²SCAN relaxation in our DFT code, 127 runs (167 atoms): 148 to 1,973 s each on 16 vCPUs (AMD EPYC, Intel Xeon).", "HSE06 single point in our DFT code, 4 runs (167 atoms): 492 to 807 s each on 16 vCPUs (AMD EPYC)."]}